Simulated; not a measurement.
{"formula": "La2AgInS5", "space_group": "Cmc2_1", "property": "large polarons", "method": {"name": "r²SCAN, by Fröhlich's model and Feynman's solution of it, from the band masses, the Born charges and the vibrations at Γ", "program": "dft", "known_error": "In our tests on six simple semiconductors and halides, the electrons' coupling lay within 20% of the value that follows from measurements in five (listed by Devreese, arXiv:cond-mat/0004497) and was half of it in CuCl (whose measured phonon we took from memory), and holes, edges of d or f bands and compounds of Pb, Bi or Po weren't tested."}, "notes": ["Spin–orbit coupling is left out. Where an edge is made of the levels of In, other than s levels, it can change that carrier's mass severalfold, and the other values change with the mass.", "Masses are in electron masses, at the polar phonons' energy from each band edge, and α is the Fröhlich coupling. The model leaves out short-range forces, which can trap a carrier whatever its α.", "Here k is in the reciprocal vectors of the cell that is given.", "The remaining notes are on the crystal's structure and ground state.", "r²SCAN puts Cu's and Ag's filled d levels too high, so such a compound's gap is typically 0.6 to 1.1 eV too narrow, and can close."], "values": {"electron_frohlich_coupling": 1.25, "electron_polaron_binding_meV": 38, "electron_polaron_mass_m_e": 0.53, "hole_frohlich_coupling": 1.94, "hole_polaron_binding_meV": 60, "hole_polaron_mass_m_e": 1.4, "mean_longitudinal_polar_phonon_meV": 30}, "structure": {"cell": {"a": 4.091, "b": 17.466, "c": 11.437}, "sites": [["Ag", "4a", 0, 0.2283, 0], ["La", "4a", 0, 0.1166, 0.2901], ["La", "4a", 0, 0.1264, 0.67], ["In", "4a", 0, 0.4131, 0.4665], ["S", "4a", 0, 0.0313, 0.0553], ["S", "4a", 0, 0.3, 0.3269], ["S", "4a", 0, 0.3071, 0.6462], ["S", "4a", 0, 0.3691, 0.9837], ["S", "4a", 0, 0.4872, 0.2716]], "relaxed_in": "r²SCAN", "starting_structure": "a calculated one from the Alexandria database"}, "ground_state": {"method": "r²SCAN", "program": "dft", "energy_above_hull_meV_per_atom": 34, "magnetic_order": "none"}, "notes_on_the_results": {"notes": ["ε∞ is 7.53 and ε₀ is 22.3, and 1/ε∞ − 1/ε₀, as a mean over directions, is 0.0877. The longitudinal polar modes that screen most lie between 24 and 41 meV.", "Electrons, at Γ: the conductivity mass is 0.42, and α uses ⟨√m⟩² = 0.43. Summed over the polar modes, α is 1.25, and with a mean phonon of 30 meV the length √(ħ/2mω) is 17.3 Å. The polaron is bound by 38.1 meV, and its mass is 0.53. Another valley at the zone-boundary point k = (0, 1, 0), 0.10 eV further from the gap, is left out.", "Holes, at Γ: the conductivity mass is 0.88, and α uses ⟨√m⟩² = 1.0. Summed over the polar modes, α is 1.94, and with a mean phonon of 30 meV the length √(ħ/2mω) is 11.2 Å. The polaron is bound by 59.6 meV, and its mass is 1.4. With the band's anisotropy, the coupling is taken to add to the polaron's mass as α = 2.34 would in a round band. By direction and band, the masses run from about 0.40 to 1.8 or more, so one mass stands for them only roughly."]}, "run_times": {"this_property": ["r²SCAN DFPT Γ-point phonons, permittivity and Born charges with their ground state (18 atoms, 40 k-points, further k-points of its own for the field's response): 95 s on 16 vCPUs (Intel Xeon).", "r²SCAN single point with band energies (18 atoms, 24 k-points, bands at 56 k-points): 23 s on 16 vCPUs (Intel Xeon).", "r²SCAN single point with band energies, 5 runs (18 atoms, 24 k-points): from 9 s to 11 s (both of those: bands at 4 k-points) on 4 vCPUs (AMD EPYC), summing to 49 s.", "Together these used 35 vCPU-minutes."]}}